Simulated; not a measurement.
{"what": "The passage of one Ga atom through monolayer 1T-TiS₂ with two S vacancies, one in each face and as close as they can be.", "series": ["Metals through monolayer 1T-TiS₂ with two S vacancies, one in each face and as close as they can be (the metal changes)", "Ga through openings in monolayer 1T-TiS₂ (the opening changes)", "Ga through sheets with two chalcogen vacancies, one in each face and as close as they can be (the sheet changes)"], "method": "Plane-wave PAW DFT in our DFT code, with a smooth cutoff about 360 eV, Gaussian smearing of 0.05 eV, a dipole correction and a search for lower electronic states at each minimum and top. Structures, and every value that names no other method, are from r²SCAN+rVV10 on a shifted 2×2 k-mesh, at its own lattice constant. The values of HSE06+rVV10, rev-vdW-DF2, RPBE are single points at those structures, and not their own minima or saddles. HSE06's rVV10 has our DFT code's own fitted damping. RPBE has no dispersion. Each value under energies includes the change that r²SCAN+rVV10 gave on a shifted 4×4 k-mesh. The periodic cell is neutral, with one guest, and the sheet free-standing, with no substrate, metal film or field. Energies are static, with no zero-point or thermal terms, and with collinear spin and no spin–orbit coupling.", "search": "The learned potential PET-MAD-S 1.6 proposed the structures: it dropped the atom on up to ten spots of each face (or of one, where they're alike) and put it at 16 random places in the sheet, all within 3.2 Å of the defect's middle, and relaxed 2 ways through, of which 1 had its minima relaxed in DFT. The minima and tops given here were then relaxed in r²SCAN+rVV10, with every atom free and the cell fixed, the tops by a climbing elastic band. The atom was also dropped into the widest channel in r²SCAN+rVV10 itself. The path is the lowest over all those hops, which may be joined through copies by symmetry. Hops that looked far lower than the highest weren't climbed. No path was tried on which the atom stays behind in place of one of the sheet's, so a lower route may exist. The landings and the path were chosen on the coarser k-mesh. In choosing the deepest minimum, one more within 0.15 eV of the lowest was also compared on the finer one.", "lab_check": "The barriers are unchecked, as we found no measured one for a metal's passage through a known opening. Against related measurements, mostly on supported sheets or bulk crystals, r²SCAN+rVV10 missed two of our marks. Taking a top under the free atom's energy plus 0.3 eV as passable, it gave 4 of 5 reported outcomes (3 of them inferred with DFT's help), but not the only one that was blocked, Au at bilayer silica. For K on graphene it gave a binding 46% (0.46 eV) stronger, and a height just over 7% lower, than those on graphite, against marks of 25% and 7%. It met our marks on 6 bond lengths in graphene's holes (1.2% off on average; 4 are EXAFS fits of N-doped carbon powders) and on adatoms' sites and magnetism (5 of 6 right, but not Co's site).", "known_errors": "The search can miss a lower path or minimum. A second one, with other random starts and twice the effort, moved 5 of 58 random cases' barriers by over 0.1 eV: one down by 0.4 eV (53%), and four up by 8 to 14%. Another learned potential led DFT to a barrier over 0.1 eV lower in 2 of 27 (by 4 to 5%), and to such a deeper minimum in 1 of 28 (by 7% of its binding). Cells about twice as large moved 10 barriers by 0.05 eV on average (1.5% of their mean, but 45% of the smallest), and their binding energies by up to 7%, though the cases that depend most on the k-mesh weren't among them. In 4 cases VASP, on the same structures, differed by up to 0.02 eV in the barrier (at most 8%) and up to 0.13 eV in the binding energy (29% of that one).", "definitions": "A minimum counts if the guest has pulled none of the sheet's atoms from its place and lies within 4.0 Å of the defect's axis, or else only where no other was found. A landing is the lowest such one that an atom dropped from that side relaxed into, which can lie within the sheet, or at which the proposed paths stopped at over 1.9 Å from the middle on that side, if the way from there has the same top. A barrier is the path's top over that landing, so it leaves out the energy to get away again afterwards. The binding energy is the free atom's and the empty sheet's, less that of the deepest minimum that counts, which needn't lie on the path. A height is over the sheet's middle plane, as that lies about the atom. The solid metal is α-Ga.", "empty_sheet": {"cell": "Ti16S30", "unstrained_lattice_constant_A": 3.411, "faces_are_alike": true, "widest_straight_channel_radius_to_the_nuclei_A": 2.22, "cell_moment_muB": {"r²SCAN+rVV10": 4.0, "HSE06+rVV10": 4.0, "rev-vdW-DF2": 3.29, "RPBE": 3.78}, "work_function_of_the_upper_face_eV": 5.61, "about": "This is the lowest form that was found from starts near the plain cut. One whose atoms have hopped to other sites could be lower.", "largest_move_as_the_opening_relaxed_A": 0.51}, "free_atom_moment_muB": {"r²SCAN+rVV10": 1.0, "HSE06+rVV10": 1.0, "rev-vdW-DF2": 1.0, "RPBE": 1.0}, "outcome": "In r²SCAN+rVV10 the cell's moment is 5 μB at the upper landing and 1 at the top, so the barrier assumes that the spin changes freely on the way.", "energies": {"barrier_from_above_eV": {"r²SCAN+rVV10": 1.36, "HSE06+rVV10": 1.59, "rev-vdW-DF2": 1.41, "RPBE": 1.73}, "binding_energy_eV": {"r²SCAN+rVV10": 2.82, "HSE06+rVV10": 3.02, "rev-vdW-DF2": 2.72, "RPBE": 2.25}, "top_over_the_free_atom_eV": {"r²SCAN+rVV10": -1.46, "HSE06+rVV10": -1.43, "rev-vdW-DF2": -1.31, "RPBE": -0.52}, "deepest_minimum_over_the_solid_metal_eV": {"r²SCAN+rVV10": 0.21}, "top_over_the_solid_metal_eV": {"r²SCAN+rVV10": 1.57}, "deepest_minimum_over_an_adatom_on_the_perfect_sheet_eV": {"r²SCAN+rVV10": 0.17, "HSE06+rVV10": -0.21, "rev-vdW-DF2": 0.23, "RPBE": 0.22}, "top_over_an_adatom_on_the_perfect_sheet_eV": {"r²SCAN+rVV10": 1.53, "HSE06+rVV10": 1.38, "rev-vdW-DF2": 1.64, "RPBE": 1.95}}, "agreement": {"barrier_from_above": "The 4 functionals span 0.37 eV (27% of r²SCAN+rVV10's value), and agree on the sign.", "binding_energy": "The 4 functionals span 0.77 eV (27% of r²SCAN+rVV10's value), and agree on the sign.", "top_over_the_free_atom": "The 4 functionals span 0.94 eV (64% of r²SCAN+rVV10's value), and agree on the sign."}, "rates": {"about": "log₁₀ of the passages a second of an atom at the upper landing, by Arrhenius's law with an assumed, and not calculated, attempt frequency of 10¹³ per second. It leaves out getting away on the far side, and the atom's leaving by easier ways.", "at_100_C": {"r²SCAN+rVV10": -5.4, "HSE06+rVV10": -8.5, "rev-vdW-DF2": -6.0, "RPBE": -10.4, "spread_in_decades": 5.0}, "at_400_C": {"r²SCAN+rVV10": 2.8, "HSE06+rVV10": 1.1, "rev-vdW-DF2": 2.4, "RPBE": 0.0, "spread_in_decades": 2.8}}, "landing_from_above": {"height_A": 3.17, "nearest_neighbours_A": {"S": [2.6, 2.63, 2.65]}, "guest_hirshfeld_moment_muB": 0.0, "guest_bader_charge_e": 0.7, "largest_move_of_a_sheet_atom_A": 0.09, "cell_moment_muB": {"r²SCAN+rVV10": 5.0, "HSE06+rVV10": 1.0, "rev-vdW-DF2": 3.74, "RPBE": 4.32}, "about_the_moments": "On so coarse a k-mesh a hybrid can give a sheet with little or no gap a false moment.", "work_function_of_the_upper_face_eV": 5.15}, "top_of_the_path": {"height_A": 0.05, "nearest_neighbours_A": {"S": [2.34, 2.38], "Ti": [2.48, 2.49, 2.6]}, "guest_hirshfeld_moment_muB": 0.21, "guest_bader_charge_e": 0.13, "largest_move_of_a_sheet_atom_A": 0.17, "cell_moment_muB": {"r²SCAN+rVV10": 1.0, "HSE06+rVV10": 1.0, "rev-vdW-DF2": 2.45, "RPBE": 2.02}, "work_function_of_the_upper_face_eV": 5.58, "energy_of_bending_the_sheet_alone_eV": 0.57}, "path": {"about": "From above to below, in r²SCAN+rVV10, without the finer mesh. Energies count from the landing from above, and the images' include the smearing's entropy.", "steps": [{"minimum_eV": 0.0, "height_A": 3.17, "nearest_neighbours_A": {"S": [2.6, 2.63, 2.65]}}, {"hop": "climbed", "top_eV": 0.47, "images_height_A": [3.17, 3.24, 3.36, 3.02, 2.65, 2.64, 3.14, 3.3, 3.24], "images_eV": [0.0, 0.11, 0.29, 0.4, 0.47, 0.38, 0.35, 0.24, 0.12], "images_cell_moment_muB": [5.0, 5.0, 5.0, 1.0, 1.0, 1.0, 1.0, 1.0, 1.0]}, {"minimum_eV": 0.12, "height_A": 3.24, "nearest_neighbours_A": {"S": [2.67, 2.67, 2.7], "Ti": [3.26]}}, {"hop": "climbed", "top_eV": 1.36, "images_height_A": [3.24, 3.23, 2.65, 1.25, 0.05, -1.31, -2.65, -3.21, -3.24], "images_eV": [0.12, 0.33, 0.38, 0.68, 1.36, 0.91, 0.38, 0.33, 0.12], "images_cell_moment_muB": [1.0, 1.0, 1.0, 1.0, 1.0, 1.0, 1.0, 1.0, 1.0]}, {"minimum_eV": 0.12, "height_A": -3.24, "nearest_neighbours_A": {"S": [2.67, 2.67, 2.7], "Ti": [3.26]}}, {"hop": "a copy of another by symmetry", "top_eV": 0.47, "images_height_A": [-3.24, -3.3, -3.14, -2.64, -2.65, -3.02, -3.36, -3.24, -3.17], "images_eV": [0.12, 0.24, 0.35, 0.38, 0.47, 0.4, 0.29, 0.11, 0.0], "images_cell_moment_muB": [1.0, 1.0, 1.0, 1.0, 1.0, 1.0, 5.0, 5.0, 5.0]}, {"minimum_eV": 0.0, "height_A": -3.17, "nearest_neighbours_A": {"S": [2.6, 2.63, 2.65]}}], "crosses_this_far_from_the_axis_A": 0.8}, "structures": {"about": "Cartesian positions in Å, from r²SCAN+rVV10, of the guest and of 24 of the sheet's atoms about its way.", "cell": [[13.645, 0.0, 0.0], [-6.822, 11.817, 0.0], [0.0, 0.0, 17.0]], "empty": ["Ti -1.10 1.92 0.00", "Ti -2.64 4.57 0.00", "S -0.89 3.58 1.48", "S -2.65 2.56 -1.48", "Ti 2.64 -4.57 0.00", "Ti 1.10 -1.92 0.00", "S 2.65 -2.56 1.48", "S 0.89 -3.58 -1.48", "Ti 2.85 1.65 -0.14", "S 4.23 0.52 1.38", "S 2.38 -0.47 -1.25", "Ti 0.89 4.48 -0.01", "S 2.57 3.41 1.38", "S 0.79 2.30 -1.25", "Ti 4.32 -1.47 -0.01", "S -4.38 -2.52 1.50", "Ti -4.32 1.47 0.01", "S -2.38 0.47 1.25", "S -4.23 -0.52 -1.38", "S -4.27 3.44 1.43", "Ti -0.89 -4.48 0.01", "Ti -2.85 -1.65 0.14", "S -0.79 -2.30 1.25", "S -2.57 -3.41 -1.38"], "landing_from_above": ["Ga -2.63 2.33 3.10", "Ti -1.09 1.93 -0.09", "Ti -2.64 4.57 -0.03", "S -0.91 3.53 1.48", "S -2.66 2.58 -1.53", "Ti 2.64 -4.57 0.01", "Ti 1.11 -1.91 0.02", "S 2.65 -2.57 1.49", "S 0.89 -3.56 -1.46", "Ti 2.87 1.64 -0.16", "S 4.24 0.53 1.38", "S 2.38 -0.47 -1.24", "Ti 0.92 4.51 -0.02", "S 2.57 3.40 1.38", "S 0.82 2.33 -1.29", "Ti 4.33 -1.47 0.00", "S -4.39 -2.53 1.53", "Ti -4.36 1.46 -0.06", "S -2.35 0.49 1.23", "S -4.21 -0.54 -1.38", "S -4.28 3.44 1.41", "Ti -0.89 -4.47 0.03", "Ti -2.85 -1.69 0.15", "S -0.80 -2.29 1.27", "S -2.58 -3.43 -1.37"], "top_of_the_path": ["Ga -0.71 -0.37 0.04", "Ti -1.07 2.08 0.02", "Ti -2.65 4.60 0.01", "S -0.89 3.67 1.56", "S -2.66 2.58 -1.48", "Ti 2.64 -4.58 -0.03", "Ti 1.20 -1.97 -0.11", "S 2.67 -2.56 1.46", "S 0.90 -3.64 -1.56", "Ti 2.81 1.64 -0.13", "S 4.22 0.51 1.38", "S 2.47 -0.47 -1.32", "Ti 0.92 4.54 0.03", "S 2.57 3.41 1.40", "S 0.81 2.40 -1.26", "Ti 4.34 -1.46 -0.03", "S -4.41 -2.53 1.55", "Ti -4.33 1.49 -0.04", "S -2.44 0.52 1.33", "S -4.23 -0.52 -1.38", "S -4.28 3.44 1.42", "Ti -0.88 -4.54 -0.07", "Ti -2.91 -1.75 0.09", "S -0.77 -2.39 1.29", "S -2.59 -3.47 -1.42"]}, "run_times": ["relaxation with r²SCAN+rVV10 in our DFT code (3 atoms): 6 s on 8 vCPUs (AMD EPYC).", "starting structures, relaxed by the learned potential PET-MAD-S 1.6 (46 atoms): 52 s on 4 vCPUs (AMD EPYC).", "r²SCAN+rVV10 relaxations in our DFT code, with searches for lower electronic states, 22 runs (46 to 47 atoms): 158 to 1,953 s each on 16 vCPUs (AMD EPYC, Intel Xeon).", "a search for resting places and paths, by the learned potential PET-MAD-S 1.6 (47 atoms): 297 s on 8 vCPUs (AMD EPYC).", "r²SCAN+rVV10 climbing elastic band in our DFT code, with a search for lower electronic states at its top, 2 runs (47 atoms): 1,444 to 1,779 s each on 16 vCPUs (AMD EPYC, Intel Xeon).", "single points in our DFT code, with searches for lower electronic states, by r²SCAN+rVV10, rev-vdW-DF2, RPBE, 5 runs (1 to 47 atoms): 283 to 1,591 s each on 16 vCPUs (AMD EPYC, Intel Xeon 6975P-C).", "HSE06+rVV10 single point in our DFT code, started from r²SCAN+rVV10's, with searches for lower electronic states, 2 runs (47 atoms): 49 to 53 s each on one H100.", "single points in our DFT code, with searches for lower electronic states, by r²SCAN+rVV10 (46 atoms): 183 s on 16 vCPUs (AMD EPYC).", "HSE06+rVV10 single point in our DFT code, started from r²SCAN+rVV10's, with searches for lower electronic states, 2 runs (1 to 46 atoms): 25 to 56 s each on one H200.", "r²SCAN+rVV10 relaxation of the solid metal in our DFT code (4 atoms): 23 s on 8 vCPUs (AMD EPYC)."]}